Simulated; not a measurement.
{"formula": "SrSi23", "space_group": "Pm-3n", "property": "band gap", "method": {"name": "HSE06, without phonons or spin–orbit coupling", "program": "dft", "known_error": "In our tests HSE06 closed several narrow gaps, of up to 0.3 eV, and an optical one of 0.75 eV. A zero can also be false where the real crystal has a lower symmetry."}, "structure": {"cell": {"a": 10.208}, "sites": [["Sr", "2a", 0, 0, 0], ["Si", "6c", 0.25, 0, 0.5], ["Si", "16i", 0.1844, 0.1844, 0.1844], ["Si", "24k", 0, 0.3092, 0.1166]], "relaxed_in": "r²SCAN", "starting_structure": "a calculated one from the Alexandria database"}, "values": {"band_gap_eV": 0.0}, "ground_state": {"method": "r²SCAN", "program": "dft", "energy_above_hull_meV_per_atom": 108, "band_gap_eV": 0.0, "magnetic_order": "none"}, "notes_on_the_results": {"notes": ["The remaining notes are on the crystal's structure and ground state.", "The ground state's Fermi level lies about 0.3 eV above a gap of about 1.4 eV, with 4 electrons between them for every 48 atoms."]}, "run_times": {"this_property": ["HSE06 single point with band energies (48 atoms, 3×3×3 k-mesh, bands at 4 k-points): 74 s on 32 vCPUs (Intel Xeon)."]}}